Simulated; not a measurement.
{"formula": "GaO", "space_group": "Imm2", "property": "spontaneous polarisation and its reversal", "method": {"name": "r²SCAN, by the Berry phase along a path from a relaxed non-polar structure, at 0 K", "program": "The DFT code, with our own scripts for that structure, the path, the branch and the barrier", "known_error": "In our tests on 22 ferroelectric phases, the polarisation at 0 K was typically 28% from the one measured at finite temperature and usually too high, by half or more in all five with barriers under 5 meV per atom. At worst it was 6.6 times the measured one in SrBi₂Ta₂O₉ and 3.5 times in Sn₂P₂S₆, or 1.9 and 2.3 times other published values, which we took up only after seeing those misses. No measurement tests the barrier or the field."}, "notes": ["The polarisation is the change from the reference, a non-polar structure halfway to the reversed crystal, on the one branch that the Berry phase follows over 6 points of a path from there to the crystal, which are interpolated and not relaxed. It is the charge that this route carries, and one that moves other atoms, or turns whole molecules, can give another size or the opposite sign.", "The reference was relaxed with its symmetry held, and is given with its own axes, origin and order of sites.", "The shifts of the crystal's sites run from the reference to the crystal, and are measured from the mean of the O atoms.", "The ideal field comes from the path's steepest slope of the energy against the polarisation, with the whole crystal turning over at once. Real crystals switch at far lower fields, by moving the walls between domains, if they don't break down first.", "References were sought only in the crystal's primitive cell. An antipolar order that needs a larger cell wasn't tried, and could lie far lower, even below the crystal.", "The remaining notes are on the crystal's structure and ground state.", "The crystal lies 37 meV per atom above another structure of this formula, one from our own calculations in space group Pbca.", "The gap in r²SCAN is typically 20 to 30% too narrow, by our tests."], "caution": "Some of these results are doubtful; see the notes after them.", "values": {"spontaneous_polarisation_μC_per_cm2": 77.4, "switching_barrier_upper_bound_meV_per_atom": 51.7, "polar_well_depth_upper_bound_meV_per_atom": 36.7, "ideal_switching_field_upper_bound_MV_per_cm": 29.1, "its_components_along_the_axes_μC_per_cm2": {"c": 77.4}, "quanta_between_branches_μC_per_cm2": {"c": 128}, "shifts_along_the_polarisation_Å": {"Ga": 0.73, "O": 0.0}, "reference_band_gap_eV": 2.41, "reference_energy_above_the_crystal_meV_per_atom": 36.7, "reference_structure": {"space_group": "Immm", "cell": {"a": 3.29, "b": 3.954, "c": 8.229}, "sites": [["Ga", "4i", 0, 0, 0.1472], ["O", "4j", 0.5, 0, 0.2734]]}}, "structure": {"cell": {"a": 3.082, "b": 8.15, "c": 4.87}, "sites": [["Ga", "4d", 0, 0.1488, 0], ["O", "4d", 0, 0.2507, 0.3504]], "relaxed_in": "r²SCAN", "starting_structure": "a calculated one from the Alexandria database"}, "ground_state": {"method": "r²SCAN", "program": "dft", "energy_above_hull_meV_per_atom": 37, "magnetic_order": "none"}, "notes_on_the_results": {"notes": ["The path has a hump, 57% of the way from the crystal to the reference. It may be far smaller or absent on a better path, and another route could be easier. Without the hump, the barrier would be the reference's own height.", "The path has a gap at every point that was calculated.", "The search went on to far references, which take a large shear, or a shift of over 1.2 Å for some atom or 0.56 Å as a root mean square, but any that DFT was given couldn't be relaxed, or changed too far as it relaxed."]}, "run_times": {"this_property": ["r²SCAN relaxation, 6 runs (4 atoms): from 6 s (160 k-points, 2 steps) to 15 s (9×9×9 k-mesh, 8 steps) on 4 vCPUs (AMD EPYC), summing to 62 s.", "r²SCAN relaxation (4 atoms, 16×16×16 k-mesh, 6 steps): 12 s on 16 vCPUs (AMD EPYC).", "r²SCAN single point, 2 runs (4 atoms): 8 s (768 k-points) and 8 s (704 k-points) on 4 vCPUs (AMD EPYC).", "r²SCAN single point with band energies, 2 runs (4 atoms, 160 k-points): 6 s (bands at 11 k-points) and 8 s (bands at 163 k-points) on 4 vCPUs (AMD EPYC).", "r²SCAN single point with Berry-phase polarisation, 6 runs (4 atoms, 11×11×11 k-mesh): 17 to 26 s each on 4 vCPUs (AMD EPYC), summing to 2.3 min.", "Together these used 18 vCPU-minutes."]}}